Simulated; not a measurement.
{"formula": "In2GeS", "space_group": "I-42d", "property": "Seebeck coefficient against doping and temperature", "of": {"carriers": "holes"}, "method": {"name": "Boltzmann equation at a constant relaxation time, on HSE06's bands with spin–orbit coupling, as our own script fitted them to its levels and r²SCAN's", "program": "The DFT code and BoltzTraP2 26.3.1", "known_error": "In our tests on 16 doped crystals with gaps under 1 eV in r²SCAN, it missed 66 measured coefficients by 20 μV/K in the median, and nine in ten by under 70."}, "notes": ["BoltzTraP2 interpolated the bands from 225 k-points that symmetry leaves distinct, and misses further points near the edges by about 2 meV.", "Each mass is that of one parabolic band with as many holes and the same conductivity or Seebeck coefficient. Those are of the holes alone, and count the undoped crystal's own among them.", "The values without an axis are for grains of all orientations side by side.", "While one sign of carrier conducts, the coefficient depends on how the relaxation time changes with energy, and not on its length. The second set of values has scattering in proportion to the density of states, which in doped crystals missed measurements by more, nearly always falling short, and sometimes had the wrong sign.", "Doping only moves the Fermi level in the static crystal's bands, which is crude at 10²¹ per cm³. Phonon drag and polarons are left out, and whether the crystal can be so doped or so heated isn't calculated."], "caution": "Some of these results are doubtful; see the notes after them.", "values": {"net_doping_per_cm3": [1e+18, 1e+19, 1e+20, 1e+21], "seebeck_coefficient_microvolt_per_K": {"300 K": [615, 419, 241, 99], "600 K": [722, 536, 341, 160], "900 K": [-68, 547, 386, 194]}, "seebeck_coefficient_with_scattering_by_density_of_states_microvolt_per_K": {"300 K": [504, 308, 135, 59], "600 K": [-388, 410, 255, 110], "900 K": [-367, -455, 224, 154]}, "seebeck_coefficient_by_axis_microvolt_per_K": {"a": {"300 K": [610, 415, 237, 96], "600 K": [717, 532, 337, 157], "900 K": [-80, 543, 384, 193]}, "c": {"300 K": [624, 428, 249, 104], "600 K": [729, 543, 348, 164], "900 K": [-47, 554, 390, 197]}}, "conductivity_over_relaxation_time_1e18_per_ohm_m_s": {"300 K": [0.029, 0.29, 2.7, 24], "600 K": [0.024, 0.24, 2.4, 22], "900 K": [0.082, 0.22, 2.1, 20]}, "conductivity_over_relaxation_time_by_axis_1e18_per_ohm_m_s": {"a": {"300 K": [0.029, 0.28, 2.7, 23], "600 K": [0.023, 0.23, 2.3, 21], "900 K": [0.079, 0.21, 2.0, 19]}, "c": {"300 K": [0.029, 0.29, 2.8, 27], "600 K": [0.027, 0.27, 2.6, 25], "900 K": [0.088, 0.25, 2.4, 23]}}, "undoped_seebeck_coefficient_microvolt_per_K": {"600 K": -455, "900 K": -286}, "undoped_seebeck_coefficient_with_scattering_by_density_of_states_microvolt_per_K": {"600 K": -485, "900 K": -288}, "undoped_seebeck_coefficient_by_axis_microvolt_per_K": {"a": {"600 K": -458, "900 K": -290}, "c": {"600 K": -450, "900 K": -279}}, "undoped_conductivity_over_relaxation_time_1e18_per_ohm_m_s": {"600 K": 0.0091, "900 K": 0.16}, "undoped_conductivity_over_relaxation_time_by_axis_1e18_per_ohm_m_s": {"a": {"600 K": 0.0088, "900 K": 0.15}, "c": {"600 K": 0.0097, "900 K": 0.16}}, "undoped_carriers_of_each_sign_per_cm3": {"600 K": 2.2e+16, "900 K": 4.4e+17}, "fermi_level_below_the_valence_band_top_eV": {"300 K": [-0.11, -0.05, 0.01, 0.12], "600 K": [-0.3, -0.18, -0.06, 0.09], "900 K": [-0.5, -0.33, -0.15, 0.05]}, "conductivity_mass_in_electron_masses": {"300 K": [0.98, 0.98, 1.0, 1.2], "600 K": [1.2, 1.2, 1.2, 1.3], "900 K": [1.3, 1.3, 1.3, 1.4]}, "seebeck_mass_in_electron_masses": {"300 K": [2.6, 2.6, 2.9, 3.6], "600 K": [3.2, 3.2, 3.3, 3.3], "900 K": [3.1, 3.1, 3.1, 3.0]}, "highest_power_factor_over_relaxation_time_1e10_W_per_m_K2_s": {"300 K": 25, "600 K": 57, "900 K": 77}, "doping_at_that_power_factor_per_cm3": {"300 K": 6e+20, "600 K": 1e+21, "900 K": 1e+21}, "seebeck_coefficient_at_that_power_factor_microvolt_per_K": {"300 K": 128, "600 K": 160, "900 K": 194}, "gap_of_these_bands_eV": 0.7}, "structure": {"cell": {"a": 5.979, "c": 12.264}, "sites": [["In", "8d", 0.2425, 0.25, 0.125], ["Ge", "4a", 0, 0, 0], ["S", "4b", 0, 0, 0.5]], "relaxed_in": "r²SCAN+rVV10", "starting_structure": "a calculated one from the Alexandria database"}, "ground_state": {"method": "r²SCAN+rVV10", "program": "dft", "energy_above_hull_meV_per_atom": 33, "magnetic_order": "none"}, "notes_on_the_results": {"notes": ["The bands are r²SCAN's, corrected by a fit to HSE06's own levels at 51 k-points. Near the edges the fit misses a point that is left out of it by about 4 meV, on average.", "The bands have a gap of 0.70 eV, against a gap of 0.39 eV in r²SCAN with spin–orbit coupling. HSE06 was made self-consistent on a thin k-mesh, which can widen a narrow gap by about 0.05 eV.", "Within 0.3 eV of their top, the valence bands have maxima at Γ (one valley), at a point near k = (0.28, 0.28, 0) (4 valleys, 0.05 eV lower), at Γ (one valley, 0.06 eV lower), at Γ (one valley, 0.19 eV lower) and further off at other points. Here k is in the reciprocal axes of the conventional cell. Valleys with a barrier of under 15 meV between them count as one.", "The undoped crystal's own electrons and holes change the coefficient by 10 μV/K or more up to 10¹⁸ per cm³ at 600 K and up to 10¹⁹ at 900 K, and the second set's often at heavier doping and lower temperature too. Those values, of which some even have their sign reversed, hang on the gap, and on giving electrons and holes the same relaxation time.", "The undoped values hang on the gap, and the coefficient above all on the assumption that electrons and holes have the same relaxation time. At 600 K they hold only for a perfect crystal, since a real one's defects can outnumber so few carriers. At 300 K the gap is too wide for the sums to give them.", "The highest power factor is sought among the dopings of 10¹⁷ to 10²¹ per cm³ that give the coefficient the carriers' own sign, and leave the Fermi level within 0.5 eV of the gap. At 600 and 900 K it is still rising at one of those limits.", "The remaining notes are on the crystal's structure and ground state.", "In r²SCAN+rVV10, a gap as narrow as this crystal's is often half the real one, or less."]}, "run_times": {"this_property": ["r²SCAN single point, 2 runs (8 atoms): 6 s (75 k-points) and 6 s (200 k-points) on 4 vCPUs (Intel Xeon 6975P-C).", "r²SCAN single point with band energies, 2 runs (8 atoms, 147 k-points): 13 s (bands at 10 k-points) and 17 s (bands at 70 k-points) on 4 vCPUs (Intel Xeon).", "r²SCAN+SOC single point with band energies, 5 runs (8 atoms, 75 k-points): from 7 s (bands at 19 k-points) to 32 s (bands at 83 k-points) on 16 vCPUs (AMD EPYC), summing to 89 s.", "r²SCAN+SOC single point with band energies (8 atoms, 75 k-points, bands at 5 k-points): 12 s on 4 vCPUs (Intel Xeon 6975P-C).", "Gaussian-process model of a hybrid's correction to the bands, 3 runs: 2 s each on 4 vCPUs (AMD EPYC), summing to 6 s.", "HSE06+SOC single point with band energies, 2 runs (8 atoms, 16 k-points, light settings): 3.2 min (bands at 26 k-points) and 3.8 min (bands at 20 k-points) on 16 vCPUs (AMD EPYC).", "BoltzTraP2, band interpolation and Boltzmann transport (8 atoms, 10 bands, 225 irreducible k-points): 8 s on 4 vCPUs (AMD EPYC).", "BoltzTraP2, band interpolation and search for valleys (8 atoms, 10 bands, 225 irreducible k-points): 9 s on 4 vCPUs (AMD EPYC).", "Together these used 2.4 vCPU-hours."]}}